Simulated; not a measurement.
{"formula": "WSb3(PO4)6", "space_group": "R3", "property": "band gap", "method": {"name": "HSE06, without phonons or spin–orbit coupling, but for the values that name the coupling", "program": "dft", "known_error": "We have no test on such magnets, and in our tests on 44 magnetic insulators of 3d metals HSE06 missed the measured gap by 0.7 eV on average."}, "notes": ["The least direct gap is taken within one spin.", "That is with the moments along c, and is only an estimate, since a magnet's band edges may be other states in the two methods.", "Coordinates of k are in the reciprocal axes of the conventional cell.", "The remaining notes are on the crystal's structure and ground state.", "r²SCAN+U can choose the wrong magnetic order, or give one to a crystal that really has none."], "caution": "The crystal's structure or ground state is in some doubt; see the notes after the results.", "values": {"band_gap_eV": 1.14, "gap_type": "between opposite spins", "valence_top_at": "zone-boundary point k = (0.5, 0, 0.5)", "conduction_bottom_at": "zone-boundary point k = (0, 0, 1.5)", "least_direct_gap_eV": 1.63, "least_direct_gap_at": "zone-boundary point k = (0.5, 0, 0.5)", "band_gap_with_spin_orbit_eV": 1.12, "sizes_of_the_largest_moments_within_atomic_spheres_μB": {"Sb": 0.17}}, "structure": {"cell": {"a": 8.549, "c": 22.834}, "sites": [["W", "3a", 0, 0, 0.0006], ["Sb", "3a", 0, 0, 0.2083], ["Sb", "3a", 0, 0, 0.4939], ["Sb", "3a", 0, 0, 0.7075], ["P", "9b", 0.0131, 0.2836, 0.1037], ["P", "9b", 0.039, 0.6699, 0.2661], ["O", "9b", 0.0069, 0.1873, 0.4364], ["O", "9b", 0.0488, 0.8074, 0.5424], ["O", "9b", 0.0506, 0.2092, 0.1604], ["O", "9b", 0.0678, 0.2031, 0.0508], ["O", "9b", 0.0793, 0.5143, 0.4308], ["O", "9b", 0.1717, 0.7123, 0.9233], ["O", "9b", 0.179, 0.7175, 0.6224], ["O", "9b", 0.1827, 0.7501, 0.3124]], "relaxed_in": "r²SCAN+U (U = 3 eV on W)", "starting_structure": "a calculated one from the Alexandria database"}, "ground_state": {"method": "r²SCAN+U", "program": "dft", "energy_above_hull_meV_per_atom": 45, "band_gap_eV": 0.49, "band_gap_with_spin_orbit_eV": 0.48, "magnetic_order": "ferromagnetic", "kind_of_order_is_decided_in_this_method": false}, "notes_on_the_results": {"notes": ["The valence top is in the majority spin, and the conduction bottom in the other.", "The gap with spin–orbit coupling is HSE06's, less the 0.02 eV that the coupling takes from the gap in r²SCAN+U on this structure.", "The remaining notes are on the crystal's structure and ground state.", "Started from a learned potential's guess instead, DFT relaxes the crystal into another form, with space group P1 and 13.77 Å³ per atom, which is 23 meV per atom lower, and which the energy above the hull doesn't count.", "The magnetic order is undecided, since the lowest states are too close to rank with confidence. The spins lie 8.5 Å or more apart and hardly couple, so they would be paramagnetic at all but the lowest temperatures.", "The gap depends on the order: in r²SCAN+U and on the same k-points, another state, with opposed spins and no net moment, has a gap that is 0.07 eV wider."]}, "run_times": {"this_property": ["HSE06 single point with band energies (34 atoms, 16 k-points, bands at 2 k-points, spin-polarised): 1.7 min on 16 vCPUs (AMD EPYC)."]}}